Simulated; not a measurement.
{"material": "amorphous SiO₂/largely crystalline HfO₂ with an oxide layer of 50% Al and 50% Ta", "family": "dipole layers between amorphous silica and largely crystalline hafnia", "design": {"dopant": "Ta", "codopant": "Al", "share": 50}, "added_cations_1e14_per_cm2": {"Al": 3.63, "Ta": 3.63}, "method": "Learned potentials made this structure. NEP89 quenched the two films, and PET-MAD relaxed them, and then, with every mass set to 25 u, melted the middle of the stack at 5000 K, held it at 3200 K for 4.5 ps, cooled it to 1400 K in 9 ps and then to 100 K, and relaxed it. r²SCAN at 500 eV (PAW, Γ point, dipole correction) then relaxed it for up to 12 steps, towards 0.12 eV/Å. Atoms tagged 0 stayed where the potentials put them, and those tagged 2 moved as one body. The undoped stacks' and crystalline oxides' values were calculated beforehand in the DFT code, with the same PAW files. A threshold shift is the vacuum step of a blank, which is the same stack with a layer of HfO₂, less this stack's.", "check_against_measurements": "This method missed its check: for six elements, differences between mean shifts were 0.32 V off, where 0.25 was allowed and predicting no change gives 0.44. That supports a large change's direction, and not its size. The other quantities are unchecked. Measured with Al alone, in other stacks: +40 mV for each 10¹⁴/cm² (Suarez-Segovia et al., IEEE Electron Device Letters), and +0.12 V for 0.56 nm of its oxide (Zheng et al., IEEE Transactions on Electron Devices, 2022).", "limits": "There is no silicon channel, gate metal or fixed charge, and the layer was put at the interface by hand. The potentials have no explicit long-range electrostatics. PET-MAD's energies favour large dipoles more than r²SCAN's do, so it probably exaggerates differences between layers. The slab's free faces can set its gap. The melt's height is fixed by an assumed volume for each oxide, which the added thickness mostly repeats.", "note": "This is one small glass. Its step scatters from glass to glass by 0.6 to 1.2 V, depending on the layer, so only the mean of many is a prediction. A state's shares are as the DFT code divides it among the atoms, and another division would give other shares.", "zero_of_the_shifts": "The blank only adds HfO₂ to HfO₂, which should shift nothing, yet its vacuum step lies 0.26 ± 0.05 V from that of the stack with no layer, for an unknown cause. So the zero of these shifts is unsure by about that much, and those from the blank were mostly more negative than the measured ones.", "threshold_shift_of_all_cells_V": {"mean": 0.101, "standard_error": 0.066, "cells": 125, "mean_from_the_stack_with_no_layer": 0.368}, "r2SCAN": {"vacuum_step_hafnia_less_silica_eV": -1.137, "slab_gap_eV": 3.781, "highest_filled_state_shares": {"Si": 0.02, "O": 0.95, "Hf": 0.01, "Al": 0.01, "Ta": 0.0}, "lowest_empty_state_shares": {"Si": 0.0, "O": 0.39, "Hf": 0.56, "Al": 0.0, "Ta": 0.04}, "threshold_shift_V": -0.658, "largest_force_left_eV_per_angstrom": 0.09, "dopants": {"Al": {"effective_coordination_number": 4.82, "oxygen_bond_angstrom": 1.85, "share_of_its_oxygens_on_Si": 0.2, "share_of_its_oxygens_on_Hf": 0.73}, "Ta": {"effective_coordination_number": 4.42, "oxygen_bond_angstrom": 1.898, "share_of_its_oxygens_on_Si": 0.35, "share_of_its_oxygens_on_Hf": 0.41}}, "Si_O_Si_bridges": 41, "oxygens_on_one_Si": 13, "O_O_bonds": 0}, "structure_from_the_learned_potentials": {"cell_angstrom": [10.5, 10.5, 29.0], "elements": "Si O O Si O O Si O O O O O O O O O O O Si Si O Si O O O O Si Si O O Si O O Si Si O Si O Si Si O O O O Si Si O O O O O O O Si Si O O O Si Si Si O O Si O O O Si O O O Si O O O O Hf O O O O Hf O O O O Hf O O O O O O Hf O Hf O O Hf O O O O Hf Hf Hf Hf Hf O Hf Hf Hf Hf O Hf Hf Hf O Hf O O O O Hf O Hf O O O O O O O O O O Hf O O Hf O Hf O O Al Al O O O O O O O Ta O O Ta O O O Al Ta O O O Al O Ta", "tags": "001001101000110110010000100110111011001001111000011011011100100101110101111211211112112222121222212212221121211121221122111221112212122211222112111111111111111111111111", "positions_angstrom": [[9.808, 4.388, 6.011], [6.827, 3.411, 7.805], [2.437, 5.874, 17.083], [0.954, 9.727, 6.459], [6.502, 7.398, 5.463], [5.057, 6.767, 9.755], [3.02, 4.512, 9.204], [2.878, 5.903, 8.367], [8.658, 7.815, 9.815], [0.759, 0.532, 5.473], [5.803, 4.938, 6.015], [9.678, 7.114, 7.467], [5.192, 5.977, 12.341], [2.994, 1.838, 11.933], [9.866, 4.404, 7.626], [3.042, 8.307, 9.307], [8.429, 1.693, 11.472], [4.779, 7.23, 7.3], [6.358, 0.833, 6.447], [6.893, 1.204, 11.092], [8.28, 4.0, 5.617], [10.03, 7.358, 5.903], [0.396, 3.266, 5.518], [7.738, 0.859, 7.345], [6.158, 4.489, 10.244], [0.888, 8.255, 5.777], [6.811, 3.658, 6.209], [8.462, 9.474, 10.614], [2.339, 9.938, 11.224], [4.859, 0.7, 7.163], [0.055, 4.293, 9.045], [2.717, 7.355, 11.865], [7.096, 9.656, 14.035], [3.263, 0.778, 7.597], [5.844, 3.37, 9.11], [3.529, 4.876, 10.716], [3.914, 7.117, 8.643], [10.159, 9.804, 7.481], [3.03, 2.408, 13.499], [6.037, 6.415, 6.658], [4.265, 3.652, 8.624], [10.237, 3.503, 12.321], [6.186, 1.954, 9.839], [1.595, 3.764, 9.129], [5.073, 5.554, 10.835], [0.844, 1.93, 6.324], [7.196, 6.24, 7.817], [6.655, 10.052, 5.466], [10.175, 5.834, 5.337], [0.657, 1.451, 10.837], [0.109, 5.836, 9.505], [2.39, 1.992, 6.886], [0.636, 8.156, 10.5], [2.25, 0.986, 10.764], [7.415, 8.677, 5.86], [8.967, 9.009, 12.06], [9.584, 3.319, 9.86], [2.966, 1.015, 9.239], [9.21, 0.554, 7.992], [8.287, 7.394, 8.235], [9.882, 2.424, 11.182], [6.299, 2.237, 5.602], [8.869, 8.301, 5.216], [2.254, 8.402, 10.765], [10.222, 1.77, 7.523], [8.949, 6.725, 13.993], [6.975, 10.084, 10.726], [8.702, 7.163, 17.108], [7.6, 8.695, 7.502], [9.121, 0.012, 9.542], [2.43, 9.941, 7.127], [10.111, 6.944, 10.526], [3.094, 2.917, 19.854], [2.116, 8.509, 16.017], [6.287, 5.606, 20.115], [6.253, 9.099, 23.773], [6.431, 4.414, 18.41], [6.175, 8.224, 19.388], [2.754, 9.102, 23.775], [9.647, 2.827, 19.644], [8.856, 8.168, 18.482], [9.022, 2.562, 15.871], [6.54, 2.928, 19.87], [4.499, 6.696, 21.771], [2.953, 2.828, 16.709], [1.203, 1.361, 18.211], [4.497, 2.698, 23.347], [9.751, 6.66, 23.732], [1.001, 9.421, 21.962], [2.751, 3.847, 23.784], [8.231, 8.212, 15.993], [6.248, 1.405, 23.718], [1.227, 5.586, 13.696], [2.751, 0.036, 22.242], [0.993, 1.45, 21.762], [6.253, 0.036, 22.245], [4.497, 1.446, 21.761], [4.806, 5.747, 18.005], [9.752, 0.04, 22.248], [9.753, 9.104, 23.78], [9.307, 5.596, 19.911], [4.502, 9.419, 21.956], [8.001, 1.449, 21.766], [4.503, 7.952, 23.352], [1.166, 2.303, 19.857], [8.084, 1.604, 19.657], [0.998, 2.698, 23.352], [3.124, 4.351, 18.171], [6.246, 3.847, 23.775], [9.946, 4.567, 18.22], [7.8, 6.986, 19.784], [3.308, 5.874, 13.161], [8.004, 7.952, 23.352], [4.96, 3.168, 18.029], [6.249, 5.287, 22.251], [2.75, 5.288, 22.257], [4.404, 6.94, 19.636], [5.992, 1.292, 12.415], [1.002, 7.954, 23.357], [9.749, 1.408, 23.722], [0.175, 3.397, 16.677], [4.224, 1.558, 14.403], [5.582, 0.506, 16.127], [9.751, 5.29, 22.258], [8.004, 6.698, 21.77], [2.316, 10.071, 18.322], [9.574, 0.097, 20.06], [6.216, 0.337, 19.98], [8.002, 4.172, 21.965], [8.005, 9.421, 21.959], [3.126, 5.515, 20.06], [2.751, 6.659, 23.728], [3.508, 3.934, 13.422], [2.747, 1.405, 23.713], [1.0, 4.174, 21.97], [6.254, 6.657, 23.722], [5.988, 9.787, 17.956], [1.205, 4.164, 18.933], [4.496, 4.17, 21.96], [7.999, 2.701, 23.352], [9.748, 3.849, 23.784], [4.724, 1.829, 19.678], [2.638, 0.302, 20.154], [0.997, 6.701, 21.774], [0.852, 9.896, 15.848], [3.934, 1.344, 16.271], [1.704, 2.208, 14.367], [9.555, 6.135, 11.739], [10.376, 9.198, 14.533], [7.448, 1.934, 14.741], [3.923, 6.703, 14.823], [0.425, 9.516, 17.597], [9.124, 4.098, 14.662], [10.015, 5.124, 13.364], [10.335, 1.015, 15.834], [5.047, 8.431, 16.898], [8.754, 8.539, 14.06], [9.952, 6.192, 16.985], [8.085, 3.419, 17.561], [3.174, 8.23, 18.717], [9.457, 9.841, 18.46], [6.168, 0.768, 14.269], [7.549, 6.17, 17.809], [4.264, 0.507, 18.119], [7.972, 0.276, 17.986], [1.368, 2.098, 16.174], [2.371, 0.403, 16.262], [3.434, 7.353, 16.489]]}, "structure_after_r2SCAN": {"cell_angstrom": [10.5, 10.5, 29.0], "elements": "Si O O Si O O Si O O O O O O O O O O O Si Si O Si O O O O Si Si O O Si O O Si Si O Si O Si Si O O O O Si Si O O O O O O O Si Si O O O Si Si Si O O Si O O O Si O O O Si O O O O Hf O O O O Hf O O O O Hf O O O O O O Hf O Hf O O Hf O O O O Hf Hf Hf Hf Hf O Hf Hf Hf Hf O Hf Hf Hf O Hf O O O O Hf O Hf O O O O O O O O O O Hf O O Hf O Hf O O Al Al O O O O O O O Ta O O Ta O O O Al Ta O O O Al O Ta", "tags": "001001101000110110010000100110111011001001111000011011011100100101110101111211211112112222121222212212221121211121221122111221112212122211222112111111111111111111111111", "positions_angstrom": [[9.808, 4.388, 6.011], [6.827, 3.411, 7.805], [2.483, 6.195, 16.988], [0.954, 9.727, 6.459], [6.502, 7.398, 5.463], [5.058, 6.77, 9.748], [3.022, 4.516, 9.203], [2.878, 5.903, 8.367], [8.66, 7.837, 9.803], [0.759, 0.532, 5.473], [5.803, 4.938, 6.015], [9.678, 7.114, 7.467], [5.23, 6.004, 12.326], [2.996, 1.891, 11.906], [9.866, 4.404, 7.626], [3.031, 8.309, 9.296], [8.43, 1.695, 11.433], [4.779, 7.23, 7.3], [6.358, 0.833, 6.447], [6.892, 1.226, 11.056], [8.28, 4.0, 5.617], [10.03, 7.358, 5.903], [0.396, 3.266, 5.518], [7.738, 0.859, 7.345], [6.16, 4.489, 10.238], [0.888, 8.255, 5.777], [6.811, 3.658, 6.209], [8.448, 9.508, 10.587], [2.311, 9.975, 11.201], [4.859, 0.7, 7.163], [0.055, 4.31, 9.047], [2.799, 7.428, 11.858], [7.134, 9.816, 13.976], [3.263, 0.778, 7.597], [5.842, 3.376, 9.102], [3.534, 4.896, 10.705], [3.914, 7.117, 8.643], [10.159, 9.804, 7.481], [3.069, 2.51, 13.451], [6.037, 6.415, 6.658], [4.265, 3.652, 8.624], [10.192, 3.53, 12.358], [6.183, 1.949, 9.793], [1.592, 3.776, 9.129], [5.081, 5.561, 10.83], [0.844, 1.93, 6.324], [7.196, 6.24, 7.817], [6.655, 10.052, 5.466], [10.175, 5.834, 5.337], [0.65, 1.498, 10.838], [0.11, 5.851, 9.516], [2.39, 1.992, 6.886], [0.647, 8.126, 10.552], [2.238, 1.026, 10.756], [7.415, 8.677, 5.86], [8.997, 9.089, 12.015], [9.581, 3.354, 9.873], [2.96, 1.034, 9.233], [9.21, 0.554, 7.992], [8.287, 7.394, 8.235], [9.872, 2.462, 11.198], [6.299, 2.237, 5.602], [8.869, 8.301, 5.216], [2.262, 8.433, 10.757], [10.222, 1.77, 7.523], [9.165, 6.948, 13.969], [6.957, 10.104, 10.686], [8.799, 7.469, 17.04], [7.6, 8.695, 7.502], [9.131, 0.027, 9.53], [2.43, 9.941, 7.127], [10.084, 6.95, 10.534], [3.171, 3.259, 19.751], [2.209, 8.759, 15.805], [6.357, 5.967, 20.011], [6.326, 9.473, 23.666], [6.502, 4.752, 18.323], [6.249, 8.566, 19.29], [2.828, 9.476, 23.668], [9.74, 3.184, 19.592], [8.93, 8.51, 18.381], [9.045, 2.738, 15.871], [6.605, 3.294, 19.798], [4.573, 7.07, 21.664], [3.014, 3.104, 16.635], [1.256, 1.676, 18.103], [4.571, 3.072, 23.24], [9.824, 7.034, 23.625], [1.075, 9.795, 21.855], [2.825, 4.221, 23.678], [8.292, 8.486, 15.918], [6.322, 1.78, 23.611], [1.264, 5.64, 13.578], [2.825, 0.41, 22.135], [1.067, 1.825, 21.655], [6.327, 0.411, 22.138], [4.571, 1.82, 21.655], [4.876, 6.098, 17.89], [9.826, 0.414, 22.141], [9.826, 9.478, 23.673], [9.384, 5.944, 19.813], [4.576, 9.793, 21.849], [8.075, 1.824, 21.659], [4.576, 8.326, 23.245], [1.247, 2.626, 19.749], [8.166, 1.978, 19.532], [1.072, 3.072, 23.245], [3.192, 4.684, 18.064], [6.32, 4.221, 23.668], [10.016, 4.871, 18.132], [7.881, 7.335, 19.692], [3.355, 5.972, 13.169], [8.078, 8.327, 23.246], [5.037, 3.513, 17.928], [6.323, 5.661, 22.144], [2.824, 5.662, 22.151], [4.488, 7.275, 19.53], [5.974, 1.385, 12.355], [1.076, 8.329, 23.25], [9.823, 1.782, 23.616], [0.194, 3.647, 16.592], [4.281, 1.704, 14.351], [5.728, 0.881, 16.107], [9.825, 5.664, 22.152], [8.078, 7.073, 21.663], [2.399, 10.382, 18.258], [9.653, 0.458, 19.938], [6.311, 0.703, 19.857], [8.076, 4.547, 21.858], [8.079, 9.795, 21.853], [3.197, 5.865, 19.942], [2.825, 7.034, 23.621], [3.564, 4.029, 13.368], [2.821, 1.779, 23.606], [1.074, 4.548, 21.863], [6.328, 7.031, 23.616], [6.069, 10.122, 17.867], [1.282, 4.479, 18.808], [4.57, 4.544, 21.853], [8.073, 3.075, 23.245], [9.822, 4.224, 23.677], [4.808, 2.192, 19.577], [2.689, 0.657, 20.06], [1.071, 7.075, 21.667], [0.953, 10.142, 15.753], [4.017, 1.624, 16.212], [1.75, 2.349, 14.336], [9.426, 6.128, 11.697], [10.436, 9.49, 14.443], [7.638, 2.047, 14.552], [4.043, 6.86, 14.776], [0.542, 9.766, 17.518], [9.071, 4.32, 14.679], [10.02, 5.215, 13.339], [10.396, 1.235, 15.821], [5.105, 8.79, 16.787], [8.846, 8.743, 14.015], [10.049, 6.506, 16.917], [8.133, 3.658, 17.545], [3.244, 8.542, 18.587], [9.561, 10.183, 18.339], [6.258, 0.944, 14.21], [7.643, 6.479, 17.723], [4.339, 0.833, 18.048], [8.088, 0.632, 17.85], [1.416, 2.342, 16.159], [2.472, 0.644, 16.233], [3.52, 7.642, 16.38]]}, "run_times": ["melt and quench of 2 cells with the learned potential PET-MAD, 64 runs (168 atoms): 2,241 to 5,120 s each on 4 vCPUs (AMD EPYC, Intel Xeon).", "r²SCAN relaxation, 128 runs (168 atoms): 85 to 1,260 s each on 16 vCPUs (AMD EPYC, Intel Xeon).", "HSE06 single point, 3 runs (168 atoms): 426 to 1,190 s each on 16 vCPUs (AMD EPYC, Intel Xeon)."]}